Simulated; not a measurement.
{"formula": "MnCoZn4", "space_group": "C2/m", "property": "electric field gradients and quadrupole couplings", "method": {"name": "r²SCAN", "program": "dft", "known_error": "In our tests on 74 crystals, none a known magnet or with a U, 83 quadrupole couplings lay typically 10% from the measured ones, but small ones can be far off, and in four salts with nearly degenerate d orbitals Fe's Mössbauer splittings were mostly 1.6 to 3 times too large."}, "notes": ["The gradients are for atoms at rest. Vzz is the tensor's principal value of largest size. A coupling is the size of eQVzz/h, for the isotope's tabulated quadrupole moment Q (Stone, IAEA, INDC(NDS)-0833, 2021). A site's number counts its element's sites in the structure's order.", "The gradients are those of the magnetic state, whose order, uneven filling of the orbitals or slight distortion can give a site a gradient or an asymmetry that the structure's symmetry forbids. Where it makes a site's atoms differ, the largest is given. An NQR line leaves out the hyperfine field of that order, which would split it.", "The remaining notes are on the crystal's structure and ground state.", "r²SCAN puts the magnetic metals Cr, Fe and Co too low in energy beside many of their compounds, so one that has been made can seem unstable, most of all where that element is among its competing phases.", "r²SCAN can give a metal moments that are too large, or that the real one lacks, and can choose the wrong order."], "caution": "Some of these results are doubtful; see the notes after them.", "structure": {"cell": {"a": 8.955, "b": 4.192, "c": 5.246, "beta": 125.93}, "sites": [["Mn", "2a", 0, 0, 0], ["Co", "2c", 0, 0, 0.5], ["Zn", "4i", 0.3305, 0, 0.0609], ["Zn", "4i", 0.3361, 0, 0.5626]], "relaxed_in": "r²SCAN", "starting_structure": "a calculated one from the Alexandria database"}, "values": {"sites": {"Mn": {"Vzz_1e21_V_per_m2": -5.76, "asymmetry": 0.15, "isotope": "55Mn", "quadrupole_coupling_size_MHz": 46.0, "highest_NQR_line_MHz": 13.7}, "Co": {"Vzz_1e21_V_per_m2": 1.61, "asymmetry": 0.47, "Vzz_axis": "at 72° to its shortest bond (to Mn)", "isotope": "59Co", "quadrupole_coupling_size_MHz": 16.3, "highest_NQR_line_MHz": 3.42}, "Zn1": {"Vzz_1e21_V_per_m2": 4.04, "asymmetry": 0.15, "isotope": "67Zn", "quadrupole_coupling_size_MHz": 11.9, "highest_NQR_line_MHz": 3.56}, "Zn2": {"Vzz_1e21_V_per_m2": 3.64, "asymmetry": 0.09, "isotope": "67Zn", "quadrupole_coupling_size_MHz": 10.7, "highest_NQR_line_MHz": 3.21}}}, "ground_state": {"method": "r²SCAN", "program": "dft", "energy_above_hull_meV_per_atom": 51, "magnetic_order": "antiferromagnetic"}, "notes_on_the_results": {"notes": ["By Löwdin's projections, Co's d orbitals hold 8.00 electrons, and dxy + dx²−y² − (dxz + dyz)/2 − dz² is +0.02, with z along the axis of Vzz. These counts move charge from anions to cations, so they compare only between sites with like neighbours, and to about 0.03 electron. A positive imbalance makes Vzz more positive, but uneven p orbitals, which aren't counted, often outweigh it.", "At Mn, Zn1 and Zn2, a coarser mesh of k-points may change the gradient by up to a quarter, or by 0.04 × 10²¹ V/m² where it is small.", "The remaining notes are on the crystal's structure and ground state.", "In its magnetic order, a distortion strains the crystal by up to 0.7%, which is averaged out in the structure that is given."]}, "run_times": {"this_property": ["r²SCAN single point with electric field gradients, 2 runs (12 atoms, spin-polarised): 41 s (600 k-points) and 1.7 min (1,352 k-points) on 16 vCPUs (AMD EPYC).", "r²SCAN single point (12 atoms, 600 k-points, spin-polarised): 1.9 min on 16 vCPUs (Intel Xeon).", "Together these used 69 vCPU-minutes."]}}